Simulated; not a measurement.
{"material": "Ti₂In₅ on SiGe(001)", "family": "metallic compounds on silicon and germanium", "design": {"semiconductor": "SiGe", "face": "(001)", "contact": "Ti2In5"}, "name": "Ti₂In₅ on SiGe(001)", "semiconductor": "SiGe", "semiconductor_face": "(001)", "contact": "Ti2In5", "contact_structure": "relaxed from COD 7222709", "contact_space_group": "P4/mbm", "spin": "none, so any magnetic order is left out", "terminating_element": null, "segregated_element": null, "method": "Periodic cells of alternating semiconductor and contact, each with two interfaces and its own orientation of the contact, which takes the strain. The learned potential PET-MAD chose each cell's endings and arrangement. Our DFT code then relaxed all but the semiconductor's middle in r²SCAN (PAW, 480 eV). A barrier joins r²SCAN's Fermi level to the bulk's HSE06 band edges through the electrostatic potential in that middle, with spin–orbit coupling in the valence edge. It and the interface energy are means of the cell's two interfaces. The interface energy is against the bulk semiconductor and the strained contact, whose strain energy is the learned potential's, at the chemical potentials given, which are in the middle of any range that is left free, and against the pure element for any added atoms. That with no reservoir has each cell at the potentials that favour it least, of those that the two crystals allow. A relaxation has settled once its forces are under 0.12 eV/Å and the next step promises under 0.03 eV, or once they are under 0.35 eV/Å and two steps have gained under 0.03 eV.", "check_against_measurements": {"summary": "This method failed its comparison with measurements on such contacts. Against published barriers of 12 compound contacts on Si and Ge, half of them sputtered nitrides and most with one reading, it was 0.30 eV off (root mean square). The difference between two contacts was 0.36 eV off, which is worse than the 0.26 eV of predicting none, and had the right sign in only 7 of 18 pairs that differ by 0.2 eV or more. Three of the nitrides, including the worst miss, had an amorphous layer at the interface, which the calculation lacks, but it fails without them too. SiGe and interface energies are unchecked. So these values are this method's, and aren't known to be a real contact's.", "properties": {}}, "notes": ["every interface is clean and at 0 K; the search lets the outer 3 to 4 Å of each crystal mix, which for a reactive metal can take up most or all of the contact, as that may be only 11 Å thick", "the search is short and can miss the lowest arrangement, and the barriers have no image lowering or band bending", "the k-mesh is shifted to leave out the zone's centre, so states at a band's very edge aren't sampled; a negative barrier means that the Fermi level lies in the band, and its size is rough", "VASP supplied the band edges' small steps from the k-mesh to the true extrema, and the spin–orbit shift", "SiGe is an ordered crystal, which stands for the alloy with equal parts"], "caution": "Some of these results are doubtful; see the notes after them.", "electron_barrier_eV": 0.62, "hole_barrier_eV": 0.42, "hse06_band_gap_eV": 1.03, "interface_energy_J_per_m2": 0.88, "interface_energy_with_no_reservoir_J_per_m2": 1.11, "values_are": "means over the cells", "cells_without_a_result": 0, "barrier_standard_error_eV": 0.14, "barrier_standard_error_is": "from the 0.14 eV by which such a contact's cells usually scatter", "chemical_potentials_against_the_elements_eV": {"Si": 0.01, "Ge": 0.01, "Ti": -0.44, "In": -0.17}, "cells": [{"contact_face": "(100)", "contact_strains_percent": [5.9, -3.2], "area_angstrom2": 92.2, "formula": "Ge54In35Si52Ti20", "electron_barrier_eV": 0.62, "hole_barrier_eV": 0.42, "interface_energy_J_per_m2": 0.88, "rough_electron_barriers_at_the_semiconductors_upper_and_lower_faces_from_the_field_in_its_middle_eV": [0.51, 0.72], "k_mesh": [4, 4, 1], "largest_force_eV_per_angstrom": 0.094, "relaxation_settled": true, "thickest_mixed_layer_angstrom": 2.3, "contact_atoms": 55, "contact_atoms_over_3.6_angstrom_from_the_semiconductors": 28, "structure_from_the_learned_potential": {"lattice_angstrom": [[3.921, 7.841, 0.0], [-7.841, 7.841, 0.0], [-0.863, -4.385, 36.914]], "species": ["In", "In", "In", "In", "In", "In", "Ti", "Ti", "In", "In", "Ti", "In", "In", "In", "In", "Ti", "Ti", "Ti", "Ge", "Ge", "Ti", "Ge", "Ge", "Si", "Ge", "Ge", "Si", "Si", "Si", "Si", "Si", "Ge", "Ge", "Ge", "Ge", "Ge", "Ge", "Si", "Si", "Si", "Si", "Si", "Si", "Ge", "Ge", "Ge", "Ge", "Ge", "Ge", "Si", "Si", "Si", "Si", "Si", "Si", "Ge", "Ge", "Ge", "Ge", "Ge", "Ge", "Si", "Si", "Si", "Si", "Si", "Si", "Ge", "Ge", "Ge", "Ge", "Ge", "Ge", "Si", "Si", "Si", "Si", "Si", "Si", "Ge", "Ge", "Ge", "Ge", "Ge", "Ge", "Si", "Si", "Si", "Si", "Si", "Si", "Ge", "Ge", "Ge", "Ge", "Ge", "Ge", "Si", "Si", "Si", "Si", "Si", "Si", "Ge", "Ge", "Ge", "Ge", "Ge", "Ge", "Si", "Si", "Si", "Si", "Si", "Si", "Ge", "Ge", "Ge", "Ge", "Ge", "Ge", "Si", "Ti", "Si", "Si", "Ti", "In", "Ti", "In", "Ti", "In", "Si", "In", "Ti", "Ti", "In", "Ti", "In", "In", "In", "In", "In", "In", "In", "In", "In", "Ti", "Ti", "Ti", "In", "In", "In", "In", "In", "In", "Ti", "Ti", "Ti", "In", "In", "In"], "cartesian_positions_angstrom": [[-3.778, 8.016, -17.781], [-5.07, 5.434, -17.682], [-2.408, 10.631, -17.742], [-1.098, 6.576, -17.057], [-2.54, 4.02, -16.946], [0.27, 9.17, -16.917], [-4.713, 10.196, -16.072], [-3.476, 12.837, -16.0], [-0.15, 2.549, -15.959], [2.754, 7.67, -15.784], [-6.083, 7.632, -15.76], [1.396, 5.052, -15.73], [-3.21, 7.722, -14.914], [-1.78, 10.209, -14.718], [-4.574, 5.125, -14.65], [-1.356, 5.143, -14.436], [0.035, 7.538, -14.411], [1.052, 10.608, -14.103], [-6.184, 9.816, -13.901], [-4.259, 11.489, -13.867], [-4.407, 13.971, -13.359], [-5.945, 7.528, -13.046], [2.061, 8.447, -13.026], [0.85, 5.429, -12.879], [-0.386, 3.149, -12.877], [-1.903, 6.912, -12.644], [-0.564, 11.762, -11.93], [-3.061, 11.719, -11.768], [-3.952, 7.761, -11.703], [0.021, 8.007, -11.695], [3.921, 7.848, -11.524], [0.136, 5.906, -10.506], [-0.041, 2.157, -10.488], [-3.851, 9.819, -10.435], [-3.984, 5.773, -10.388], [-0.109, 9.952, -10.37], [-3.913, 13.59, -10.365], [-1.912, 5.811, -9.141], [-5.879, 9.902, -9.113], [-1.994, 2.021, -9.076], [1.969, 5.847, -8.998], [-5.882, 5.883, -8.958], [-1.997, 9.772, -8.928], [1.979, 7.867, -7.678], [-5.885, 7.912, -7.677], [-1.948, 7.755, -7.654], [-1.951, 3.931, -7.64], [-5.884, 11.764, -7.6], [-1.985, 11.757, -7.573], [0.005, 0.018, -6.26], [-0.01, 3.917, -6.234], [0.014, 7.833, -6.262], [-3.913, 3.926, -6.239], [-3.922, 7.838, -6.265], [-3.936, 11.761, -6.211], [0.0, 1.96, -4.852], [0.0, 5.881, -4.852], [0.0, 9.802, -4.852], [-3.921, 5.881, -4.852], [-3.921, 9.802, -4.852], [-3.921, 13.722, -4.852], [-1.96, 13.722, -3.465], [-5.881, 9.802, -3.465], [1.96, 5.881, -3.465], [1.96, 9.802, -3.465], [-1.96, 5.881, -3.465], [-1.96, 9.802, -3.465], [-5.881, 7.841, -2.079], [1.96, 3.921, -2.079], [1.96, 7.841, -2.079], [-1.96, 3.921, -2.079], [-1.96, 7.841, -2.079], [-1.96, 11.762, -2.079], [-3.921, 3.921, -0.693], [-3.921, 7.841, -0.693], [-3.921, 11.762, -0.693], [0.0, 0.0, -0.693], [0.0, 3.921, -0.693], [0.0, 7.841, -0.693], [-3.921, 5.881, 0.693], [-3.921, 9.802, 0.693], [-3.921, 13.722, 0.693], [0.0, 1.96, 0.693], [0.0, 5.881, 0.693], [0.0, 9.802, 0.693], [1.96, 9.802, 2.079], [-1.96, 5.881, 2.079], [-1.96, 9.802, 2.079], [-5.881, 5.881, 2.079], [-5.881, 9.802, 2.079], [1.96, 5.881, 2.079], [-1.96, 3.921, 3.465], [-1.96, 7.841, 3.465], [-1.96, 11.762, 3.465], [-5.881, 7.841, 3.465], [1.96, 3.921, 3.465], [1.96, 7.841, 3.465], [0.0, 0.0, 4.852], [0.0, 3.921, 4.852], [0.0, 7.841, 4.852], [-3.921, 3.921, 4.852], [-3.921, 7.841, 4.852], [-3.921, 11.762, 4.852], [-0.063, 1.938, 6.207], [-0.039, 5.9, 6.288], [0.042, 9.796, 6.211], [-3.91, 5.877, 6.254], [-3.91, 9.796, 6.229], [-3.883, 13.743, 6.265], [-5.942, 9.727, 7.528], [1.983, 6.013, 7.619], [-1.913, 13.732, 7.706], [-1.892, 9.726, 7.609], [-2.02, 5.904, 7.737], [-1.979, 2.022, 7.701], [1.801, 3.933, 8.751], [-1.875, 11.701, 8.984], [-5.509, 7.893, 9.043], [2.068, 7.938, 9.15], [-2.194, 3.937, 9.193], [-2.12, 7.864, 9.185], [-4.085, 10.877, 9.779], [-0.051, 9.916, 9.992], [-0.061, 4.576, 10.223], [0.024, 7.188, 10.344], [-5.367, 5.846, 10.949], [-7.535, 8.194, 10.893], [-3.94, 8.541, 11.044], [-4.475, 13.282, 11.425], [-2.323, 11.097, 11.466], [-6.142, 10.641, 11.631], [0.106, 11.162, 12.217], [-2.672, 5.958, 12.05], [1.548, 8.339, 12.122], [-1.245, 3.278, 12.221], [-1.337, 8.596, 12.467], [0.29, 5.746, 12.468], [-5.244, 7.476, 13.47], [-2.465, 12.7, 13.72], [-3.856, 10.04, 13.726], [-0.111, 1.011, 14.047], [2.58, 6.222, 14.21], [1.157, 3.645, 14.361], [1.176, 10.374, 14.763], [-1.434, 5.15, 14.86], [0.04, 7.68, 14.911], [-2.984, 14.533, 15.958], [-5.611, 9.241, 15.962], [-4.283, 11.879, 16.029], [-1.236, 11.814, 16.277], [-3.869, 6.601, 16.178], [-2.509, 9.17, 16.286], [-0.6, 1.386, 17.102], [0.72, 3.995, 17.296], [2.03, 6.612, 17.235], [-2.29, 4.005, 17.419], [-0.971, 6.625, 17.474], [0.317, 9.249, 17.419], [-3.333, 12.983, 18.523], [-5.917, 7.741, 18.494], [-4.595, 10.343, 18.517]]}, "structure_relaxed_in_r2scan": {"lattice_angstrom": [[3.921, 7.841, 0.0], [-7.841, 7.841, 0.0], [-0.884, -4.44, 36.906]], "species": ["In", "In", "In", "In", "In", "In", "Ti", "Ti", "In", "In", "Ti", "In", "In", "In", "In", "Ti", "Ti", "Ti", "Ge", "Ge", "Ti", "Ge", "Ge", "Si", "Ge", "Ge", "Si", "Si", "Si", "Si", "Si", "Ge", "Ge", "Ge", "Ge", "Ge", "Ge", "Si", "Si", "Si", "Si", "Si", "Si", "Ge", "Ge", "Ge", "Ge", "Ge", "Ge", "Si", "Si", "Si", "Si", "Si", "Si", "Ge", "Ge", "Ge", "Ge", "Ge", "Ge", "Si", "Si", "Si", "Si", "Si", "Si", "Ge", "Ge", "Ge", "Ge", "Ge", "Ge", "Si", "Si", "Si", "Si", "Si", "Si", "Ge", "Ge", "Ge", "Ge", "Ge", "Ge", "Si", "Si", "Si", "Si", "Si", "Si", "Ge", "Ge", "Ge", "Ge", "Ge", "Ge", "Si", "Si", "Si", "Si", "Si", "Si", "Ge", "Ge", "Ge", "Ge", "Ge", "Ge", "Si", "Si", "Si", "Si", "Si", "Si", "Ge", "Ge", "Ge", "Ge", "Ge", "Ge", "Si", "Ti", "Si", "Si", "Ti", "In", "Ti", "In", "Ti", "In", "Si", "In", "Ti", "Ti", "In", "Ti", "In", "In", "In", "In", "In", "In", "In", "In", "In", "Ti", "Ti", "Ti", "In", "In", "In", "In", "In", "In", "Ti", "Ti", "Ti", "In", "In", "In"], "cartesian_positions_angstrom": [[-3.774, 8.065, -17.738], [-5.083, 5.482, -17.672], [-2.386, 10.655, -17.648], [-1.118, 6.63, -17.039], [-2.488, 4.035, -17.012], [0.307, 9.184, -16.961], [-4.762, 10.281, -16.028], [-3.498, 12.906, -15.942], [-0.054, 2.611, -15.93], [2.782, 7.754, -15.701], [-6.064, 7.644, -15.731], [1.409, 5.134, -15.68], [-3.234, 7.818, -14.857], [-1.759, 10.274, -14.668], [-4.484, 5.153, -14.668], [-1.313, 5.139, -14.443], [0.021, 7.58, -14.42], [1.088, 10.576, -14.214], [-6.179, 9.807, -13.838], [-4.199, 11.491, -13.827], [-4.405, 13.973, -13.334], [-5.981, 7.5, -13.034], [2.01, 8.428, -12.969], [0.841, 5.433, -12.846], [-0.452, 3.132, -12.857], [-1.938, 6.886, -12.661], [-0.559, 11.717, -11.894], [-3.041, 11.698, -11.723], [-3.991, 7.752, -11.689], [-0.045, 7.967, -11.647], [3.88, 7.867, -11.496], [0.133, 5.881, -10.471], [-0.05, 2.181, -10.478], [-3.849, 9.8, -10.407], [-3.974, 5.756, -10.38], [-0.117, 9.929, -10.334], [-3.912, 13.594, -10.36], [-1.915, 5.791, -9.111], [-5.881, 9.896, -9.098], [-1.995, 2.013, -9.052], [1.981, 5.842, -8.983], [-5.878, 5.878, -8.957], [-1.996, 9.755, -8.898], [1.977, 7.859, -7.67], [-5.886, 7.902, -7.67], [-1.949, 7.741, -7.636], [-1.96, 3.92, -7.619], [-5.888, 11.758, -7.591], [-1.994, 11.754, -7.573], [0.004, 0.018, -6.257], [-0.012, 3.914, -6.228], [0.015, 7.829, -6.255], [-3.924, 3.924, -6.233], [-3.923, 7.835, -6.258], [-3.939, 11.76, -6.207], [0.0, 1.96, -4.852], [0.0, 5.881, -4.852], [0.0, 9.802, -4.852], [-3.921, 5.881, -4.852], [-3.921, 9.802, -4.852], [-3.921, 13.722, -4.852], [-1.96, 13.722, -3.465], [-5.881, 9.802, -3.465], [1.96, 5.881, -3.465], [1.96, 9.802, -3.465], [-1.96, 5.881, -3.465], [-1.96, 9.802, -3.465], [-5.881, 7.841, -2.079], [1.96, 3.921, -2.079], [1.96, 7.841, -2.079], [-1.96, 3.921, -2.079], [-1.96, 7.841, -2.079], [-1.96, 11.762, -2.079], [-3.921, 3.921, -0.693], [-3.921, 7.841, -0.693], [-3.921, 11.762, -0.693], [0.0, 0.0, -0.693], [0.0, 3.921, -0.693], [0.0, 7.841, -0.693], [-3.921, 5.881, 0.693], [-3.921, 9.802, 0.693], [-3.921, 13.722, 0.693], [0.0, 1.96, 0.693], [0.0, 5.881, 0.693], [0.0, 9.802, 0.693], [1.96, 9.802, 2.079], [-1.96, 5.881, 2.079], [-1.96, 9.802, 2.079], [-5.881, 5.881, 2.079], [-5.881, 9.802, 2.079], [1.96, 5.881, 2.079], [-1.96, 3.921, 3.465], [-1.96, 7.841, 3.465], [-1.96, 11.762, 3.465], [-5.881, 7.841, 3.465], [1.96, 3.921, 3.465], [1.96, 7.841, 3.465], [0.0, 0.0, 4.852], [0.0, 3.921, 4.852], [0.0, 7.841, 4.852], [-3.921, 3.921, 4.852], [-3.921, 7.841, 4.852], [-3.921, 11.762, 4.852], [-0.051, 1.941, 6.189], [-0.028, 5.9, 6.284], [0.037, 9.794, 6.222], [-3.915, 5.881, 6.246], [-3.922, 9.796, 6.23], [-3.875, 13.748, 6.266], [-5.953, 9.748, 7.526], [1.996, 6.018, 7.611], [-1.913, 13.766, 7.702], [-1.909, 9.749, 7.598], [-2.011, 5.911, 7.7], [-1.95, 2.03, 7.668], [1.807, 3.956, 8.762], [-1.858, 11.71, 9.008], [-5.491, 7.948, 9.046], [2.089, 7.948, 9.147], [-2.21, 3.945, 9.161], [-2.124, 7.856, 9.197], [-4.093, 10.859, 9.817], [-0.076, 9.842, 9.864], [-0.09, 4.611, 10.193], [0.062, 7.132, 10.299], [-5.415, 5.91, 10.921], [-7.504, 8.186, 10.908], [-3.93, 8.542, 11.068], [-4.512, 13.282, 11.418], [-2.27, 11.067, 11.468], [-6.177, 10.688, 11.591], [0.175, 11.069, 12.136], [-2.689, 5.89, 11.938], [1.581, 8.319, 12.072], [-1.201, 3.291, 12.257], [-1.312, 8.53, 12.389], [0.263, 5.776, 12.483], [-5.266, 7.462, 13.48], [-2.464, 12.679, 13.705], [-3.875, 10.026, 13.685], [-0.107, 1.001, 14.049], [2.569, 6.229, 14.221], [1.185, 3.631, 14.315], [1.145, 10.38, 14.745], [-1.416, 5.127, 14.84], [0.003, 7.69, 14.886], [-2.986, 14.52, 15.955], [-5.62, 9.242, 15.977], [-4.293, 11.864, 16.03], [-1.264, 11.805, 16.287], [-3.894, 6.598, 16.252], [-2.567, 9.184, 16.286], [-0.649, 1.394, 17.081], [0.68, 3.99, 17.238], [2.013, 6.597, 17.217], [-2.343, 4.02, 17.386], [-1.012, 6.603, 17.448], [0.284, 9.258, 17.39], [-3.363, 12.982, 18.53], [-5.937, 7.738, 18.52], [-4.658, 10.361, 18.551]]}}], "notes_on_the_results": {"notes": ["in its cell the two crystals have mixed, so the interface isn't abrupt: the barrier there is that of the mixed layer found, and not of the contact's own crystal and face, and the interface energy includes the heat of that reaction, as far as this thin cell and short search let it go", "the search could add or remove atoms at the chemical potentials given, as if from a reservoir, and the interface energy includes what that gained; had the two crystals been their only source, with pure elements left over, the same cells would give 1.11 J/m², or less if those elements reacted in turn"]}, "run_times": ["structure search with the learned potential PET-MAD (161 atoms): 558 s on 16 vCPUs (Intel Xeon).", "r²SCAN relaxation in our DFT code (161 atoms): 199 s on 16 vCPUs (AMD EPYC).", "r²SCAN single point in our DFT code (161 atoms): 368 s on 60 vCPUs (AMD EPYC)."]}